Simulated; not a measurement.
{"formula": "BiO(IO3)", "space_group": "Pca2_1", "property": "point defect", "of": {"defect": "Pb on Bi's site"}, "method": {"name": "DD-RSH-CAM supercell at one k-point, with the atoms held where r²SCAN+rVV10 left them after a search in PBEsol, and corrected for its size", "program": "VASP 6.6.1, with our DFT code for the band gap and the permittivities, and pydefect 0.10.1 for the correction", "known_error": "Four deep acceptors' levels were 0.4 to 1.2 eV deeper than measured."}, "notes": ["Charges from +1 to −1 were calculated, in a supercell of 96 atoms whose images lie 11.4 Å apart. There, at one mean-value k-point, away from Γ, VASP relaxed nine defect structures with PBEsol, and then, with r²SCAN+rVV10, the best at each charge that the defect held. A relaxation stops, often at its first step in the second functional, once it is predicted to gain under 4 meV more in the first or 8 meV in the second, and that gain is counted. One that runs out of steps may have up to 50 meV left. The size correction (after Kumagai and Oba) uses a static permittivity of 17 to 41 by axis.", "VASP then ran DD-RSH-CAM on four of the defect's structures and on the perfect cell, with the atoms held. Those are the states that were stable in r²SCAN or might become so, and the hybrid hasn't tested any other charge. The valence-band top is the perfect cell's highest level, moved by r²SCAN's step from its k-point to the true top, and the gap of 4.2 eV is DD-RSH-CAM's by our DFT code. These values leave out spin–orbit coupling, which narrows the ground state's gap by 0.23 eV. DD-RSH-CAM's share of exact exchange falls from 100% at short range to 19% at long range, which is the inverse of the crystal's electronic permittivity, and is half way between at 0.4 Å.", "Spin–orbit coupling is left out, and could move a level in the 6p shell of Pb by half an eV or more, though hardly one in its 6s shell.", "Only the nearest neighbours are listed, so longer bonds may be left out.", "In our tests on nine oxides of Zn, Cd or main-group metals, DD-RSH-CAM's gap was always wider than the measured one, by 0.7 eV on average. So this gap may be too wide, and levels may lie nearer one edge or both than is given.", "The remaining notes are on the crystal's structure and ground state.", "Without spin–orbit coupling, a wide gap in r²SCAN+rVV10 of an oxide of Bi is typically within about 10% of the measured edge of absorption.", "With spin–orbit coupling a gap in r²SCAN+rVV10 is usually too narrow, so it needn't be nearer the real one than the gap without."], "structure": {"cell": {"a": 5.621, "b": 11.016, "c": 5.702}, "sites": [["Bi", "4a", 0.016, 0.1102, 0], ["I", "4a", 0.0021, 0.368, 0.4776], ["O", "4a", 0.1177, 0.2189, 0.3859], ["O", "4a", 0.1531, 0.7017, 0.227], ["O", "4a", 0.2398, 0.001, 0.7359], ["O", "4a", 0.2418, 0.4315, 0.1342]], "relaxed_in": "r²SCAN+rVV10", "starting_structure": "a measured one from the Crystallography Open Database"}, "values": {"host_band_gap_eV": 4.23, "stable_charges": [1, -1], "transition_levels": [{"charges": "+1/-1", "above_valence_band_eV": 1.43, "below_conduction_band_eV": 2.79}]}, "ground_state": {"method": "r²SCAN+rVV10", "program": "our DFT code", "energy_above_hull_meV_per_atom": 0, "magnetic_order": "none"}, "notes_on_the_results": {"notes": ["As the Fermi level rises through the gap, the defect's charge goes from +1 to −1. (+1/−1) lies 1.43 eV above the valence-band top and 2.79 eV below the conduction-band bottom. It takes more than one electron at once (negative U), and there the charge 0 lies 0.11 eV higher.", "Counting from the valence-band top, the study from r²SCAN+rVV10's energies, in HSE06's gap of 3.5 eV, has (+1/−1) at 1.16 eV. That puts (+1/−1) 2.39 eV below HSE06's conduction-band bottom.", "At a charge of −1, it has 7 O at 2.48 to 2.71 Å, where Bi had 7 O at 2.27 to 2.76 Å. At a charge of +1, it has 7 O at 2.22 to 2.49 Å, where Bi had 7 O at 2.27 to 2.76 Å."]}, "run_times": {"this_property": ["Our DFT code, r²SCAN DFPT permittivity and Born charges with their ground state (24 atoms, 24 k-points, further k-points of its own for the field's response): 59 s on 16 vCPUs (Intel Xeon).", "Our DFT code, RPA@r²SCAN dielectric matrix at one q-point with its ground state (24 atoms, 2 k-points, 1,473 empty bands, 150 eV screening cutoff): 29 s on 16 vCPUs (AMD EPYC).", "Our DFT code, DD-RSH-CAM single point (24 atoms, 24 k-points): 98 s on 16 vCPUs (AMD EPYC).", "Our DFT code, DD-RSH-CAM's screened stand-in single point with band energies (24 atoms, 24 k-points, bands at 4 k-points): 4.0 min on 16 vCPUs (Intel Xeon).", "Our DFT code, r²SCAN single point (24 atoms, 24 k-points): 15 s on 4 vCPUs (AMD EPYC).", "Our DFT code, r²SCAN single point (24 atoms, 120 k-points): 10 s on 16 vCPUs (AMD EPYC).", "Our DFT code, r²SCAN single point with band energies, 3 runs (24 atoms, 24 k-points): from 13 s (bands at 48 k-points) to 21 s (bands at 61 k-points) on 16 vCPUs, summing to 54 s.", "Our DFT code, HSE06 single point with band energies (24 atoms, 24 k-points, bands at 4 k-points): 2.8 min on 16 vCPUs (AMD EPYC).", "Our DFT code, r²SCAN single point with band energies (24 atoms, 75 k-points, bands at 4 k-points): 31 s on 4 vCPUs (AMD EPYC).", "Our DFT code, r²SCAN DFPT Γ-point phonons, permittivity and Born charges with their ground state (24 atoms, 24 k-points, further k-points of its own for the field's response): 1.8 min on 16 vCPUs (AMD EPYC).", "Our DFT code, r²SCAN DFPT Γ-point phonons with their ground state (24 atoms, 100 k-points): 3.3 min on 16 vCPUs (AMD EPYC).", "pydefect, finite-size charge corrections, 17 runs: 2 to 3 s each on 4 vCPUs (Intel Xeon), summing to 35 s.", "Its runs, timed or not, include those on the perfect crystal, and the semilocal search for the defect's structures."]}}